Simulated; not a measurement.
{"formula": "ThTiAsO", "space_group": "P4/nmm", "property": "magnetic ground state among collinear orders", "method": {"name": "r²SCAN", "program": "dft", "known_error": "On metals with no moment on V to Ni or in an f shell in our tests, it told rightly whether a magnet has a net moment or is an antiferromagnet in 4 of 7, gave moments to 7 of 18 that have no magnetic order, and made weak magnets' moments several times too large. Its competing phases and elements may have used any of our builds. Put on one zero, their energies agreed within 0.13 meV per atom in nine of ten, but about one magnetic run in fifty ended in another state."}, "notes": ["The moments are spins alone, and a site's is that within a sphere whose radius is about 0.4 of its atom's shortest bond.", "The values with spin–orbit coupling rest on a further run, with no atom moved and the spins started along c. All the others leave it out.", "r²SCAN can give a metal moments that are too large, or that the real one lacks, and can choose the wrong order."], "caution": "Some of these results are doubtful; see the notes after them.", "structure": {"origin_choice": 2, "cell": {"a": 3.96, "c": 9.129}, "sites": [["Th", "2c", 0.25, 0.25, 0.3523], ["Ti", "2a", 0.75, 0.25, 0], ["As", "2c", 0.25, 0.25, 0.806], ["O", "2b", 0.75, 0.25, 0.5]], "relaxed_in": "r²SCAN", "starting_structure": "a calculated one from the Open Quantum Materials Database"}, "values": {"magnetic_order": "antiferromagnetic", "kind_of_order_is_decided_in_this_method": true, "net_moment_μB_per_formula_unit": 0.0, "site_moments_μB": {"Ti": [0.56, -0.56]}, "with_spin_orbit": {"sizes_of_spin_moments_μB": {"Ti": 0.55}}, "without_it_on_the_same_k_points": {"sizes_of_spin_moments_μB": {"Ti": 0.55}}, "list_of_orders": [{"order": "the ground state's order (spins opposed in half of the Ti–Ti pairs at 2.81 Å, half at 3.97 Å and none at 9.08 Å)", "energy_meV_per_magnetic_atom": -13.8}, {"order": "spins opposed in half of the Ti–Ti pairs at 2.81 Å, half at 3.97 Å and all at 9.08 Å", "energy_meV_per_magnetic_atom": -13.6}, {"order": "spins opposed in half of the Ti–Ti pairs at 2.81 Å, half at 3.97 Å and half at 9.08 Å", "energy_meV_per_magnetic_atom": -13.4}, {"order": "spins opposed in half of the Ti–Ti pairs at 2.81 Å, all at 3.97 Å and all at 9.08 Å (0.4 μB on Ti)", "energy_meV_per_magnetic_atom": -0.9}, {"order": "parallel spins (0.3 μB on Ti)", "energy_meV_per_magnetic_atom": 0}]}, "ground_state": {"method": "r²SCAN", "program": "dft", "energy_above_hull_meV_per_atom": 18}, "notes_on_the_results": {"notes": ["By their coarse meshes of k-points, the list's energies can be several meV off.", "Spins are opposed in half of the Ti–Ti pairs at 2.80 Å and in half at 3.96 Å. The spins form (100) layers 2.0 Å apart, two up and two down.", "This is the lowest state found from ten collinear starts. The list's distances and energies, per Ti, are from rougher runs with fewer k-points, on the structure relaxed from parallel spins. With the two compared states relaxed and with the full k-points, this state lies 16.6 meV per Ti below parallel spins. The list leaves out further states, from −0.8 up.", "In its magnetic order, a distortion shifts atoms by up to 0.01 Å, which is averaged out in the structure that is given.", "The ground state's bands, in r²SCAN, touch or overlap only slightly, and that functional can close a real gap."]}}